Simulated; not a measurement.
{"material": "amorphous SiO₂/largely crystalline HfO₂ with an oxide layer of 50% Ca and 50% Po", "family": "dipole layers between amorphous silica and largely crystalline hafnia", "design": {"dopant": "Ca", "codopant": "Po", "share": 50}, "added_cations_1e14_per_cm2": {"Ca": 3.63, "Po": 3.63}, "method": "Learned potentials made this structure. NEP89 quenched the two films, and PET-MAD relaxed them, and then, with every mass set to 25 u, melted the middle of the stack at 5000 K, held it at 3200 K for 4.5 ps, cooled it to 1400 K in 9 ps and then to 100 K, and relaxed it. r²SCAN at 500 eV (PAW, Γ point, dipole correction) then relaxed it for up to 12 steps, towards 0.12 eV/Å. Atoms tagged 0 stayed where the potentials put them, and those tagged 2 moved as one body. The undoped stacks' and crystalline oxides' values were calculated beforehand in the DFT code, with the same PAW files. A threshold shift is the vacuum step of a blank, which is the same stack with a layer of HfO₂, less this stack's.", "check_against_measurements": "This method missed its check: for six elements, differences between mean shifts were 0.32 V off, where 0.25 was allowed and predicting no change gives 0.44. That supports a large change's direction, and not its size. The other quantities are unchecked. No measured shift was compared for Ca. No measured shift was compared for Po.", "limits": "There is no silicon channel, gate metal or fixed charge, and the layer was put at the interface by hand. The potentials have no explicit long-range electrostatics. PET-MAD's energies favour large dipoles more than r²SCAN's do, so it probably exaggerates differences between layers. The slab's free faces can set its gap. The melt's height is fixed by an assumed volume for each oxide, which the added thickness mostly repeats.", "note": "This is one small glass. Its step scatters from glass to glass by 0.6 to 1.2 V, depending on the layer, so only the mean of many is a prediction. A state's shares are as the DFT code divides it among the atoms, and another division would give other shares.", "zero_of_the_shifts": "The blank only adds HfO₂ to HfO₂, which should shift nothing, yet its vacuum step lies 0.26 ± 0.05 V from that of the stack with no layer, for an unknown cause. So the zero of these shifts is unsure by about that much, and those from the blank were mostly more negative than the measured ones.", "threshold_shift_of_all_cells_V": {"mean": -0.968, "standard_error": 0.074, "cells": 127, "mean_from_the_stack_with_no_layer": -0.707}, "r2SCAN": {"vacuum_step_hafnia_less_silica_eV": -0.127, "slab_gap_eV": 3.174, "highest_filled_state_shares": {"O": 0.82, "Si": 0.01, "Hf": 0.02, "Ca": 0.01, "Po": 0.14}, "lowest_empty_state_shares": {"O": 0.47, "Si": 0.01, "Hf": 0.06, "Ca": 0.03, "Po": 0.43}, "threshold_shift_V": -1.457, "largest_force_left_eV_per_angstrom": 0.108, "dopants": {"Ca": {"effective_coordination_number": 4.82, "oxygen_bond_angstrom": 2.329, "share_of_its_oxygens_on_Si": 0.47, "share_of_its_oxygens_on_Hf": 0.59}, "Po": {"effective_coordination_number": 4.1, "oxygen_bond_angstrom": 2.116, "share_of_its_oxygens_on_Si": 0.4, "share_of_its_oxygens_on_Hf": 0.47}}, "Si_O_Si_bridges": 42, "oxygens_on_one_Si": 12, "O_O_bonds": 0}, "structure_from_the_learned_potentials": {"cell_angstrom": [10.5, 10.5, 29.0], "elements": "O O Si O O O O Si O O O Si O O O Si O Si Si O O O O O O O Si O Si Si O O O Si O O Si O Si O Si O O O O Si O O Si O Si O O O O Si O O Si O O Si Si O O Si Si O Si Si O O O Hf O Hf O Hf Hf Hf Hf Hf O O O O O Hf O O O O O O O Hf O Hf O Hf O Hf O O Hf O Hf O Hf O O O Hf O O O O Hf O O O O O Hf O Hf Hf O O O Hf O Hf O O O O Hf O Hf O O O O Ca O Po O O O O O Po Ca O O Ca O O O Po Po Ca O", "tags": "01110110011110011111010011011001010100000110011000001100011110110000110111122212122222121112121122212221112212111122212212121121121111112222212111111111111111111111", "positions_angstrom": [[8.967, 6.445, 8.216], [0.172, 8.088, 13.357], [1.537, 5.016, 15.571], [4.336, 7.724, 14.52], [9.405, 0.626, 8.102], [0.045, 3.833, 12.302], [9.258, 5.015, 10.391], [9.169, 3.607, 6.347], [5.308, 5.463, 5.388], [3.546, 3.403, 12.617], [7.508, 7.476, 10.298], [6.21, 6.796, 11.064], [3.221, 9.023, 12.502], [7.286, 8.563, 7.98], [1.901, 3.538, 7.629], [10.256, 9.49, 12.725], [5.093, 2.186, 10.927], [2.119, 4.246, 9.052], [8.834, 1.448, 9.391], [2.863, 9.601, 9.835], [4.008, 9.13, 7.469], [3.656, 4.731, 9.144], [6.119, 5.39, 7.821], [0.86, 5.498, 8.889], [2.844, 1.014, 11.667], [7.213, 1.8, 9.188], [3.455, 10.267, 8.464], [8.075, 2.982, 11.798], [2.452, 9.968, 11.374], [6.698, 5.622, 6.269], [3.082, 10.198, 5.307], [9.854, 2.61, 9.91], [2.336, 0.606, 7.64], [8.176, 9.66, 10.789], [7.866, 4.524, 5.922], [4.088, 1.885, 14.739], [9.377, 0.523, 6.475], [7.292, 7.122, 5.913], [1.704, 3.716, 6.026], [3.676, 7.601, 5.173], [1.979, 0.696, 6.045], [0.863, 9.782, 11.54], [5.11, 6.613, 9.872], [3.804, 6.419, 7.353], [4.608, 0.813, 8.987], [3.682, 3.334, 14.26], [6.582, 10.186, 10.542], [8.884, 2.026, 6.023], [8.414, 7.812, 8.89], [9.402, 3.874, 7.932], [4.685, 5.792, 8.544], [0.396, 0.261, 5.898], [5.44, 10.014, 13.637], [7.127, 1.916, 14.605], [2.661, 4.949, 5.463], [9.754, 5.168, 8.837], [0.123, 4.007, 5.665], [10.327, 0.256, 13.749], [5.911, 1.103, 9.939], [3.824, 1.688, 20.026], [6.728, 5.519, 11.892], [7.172, 8.71, 6.346], [9.474, 3.548, 11.173], [2.318, 3.135, 10.268], [8.358, 9.813, 5.977], [4.127, 9.036, 5.852], [3.829, 6.07, 5.77], [2.122, 2.226, 5.47], [4.69, 8.656, 13.197], [3.463, 2.462, 11.292], [5.762, 9.239, 5.68], [9.235, 8.944, 9.638], [8.386, 4.75, 17.823], [7.135, 3.149, 18.585], [0.713, 5.884, 14.503], [3.754, 9.423, 22.292], [0.252, 5.541, 23.772], [2.001, 1.586, 23.396], [3.64, 8.431, 18.622], [7.249, 4.179, 22.302], [5.442, 5.854, 19.647], [2.002, 6.838, 23.4], [8.992, 5.589, 21.821], [7.254, 7.986, 23.827], [8.99, 0.338, 21.809], [0.252, 7.984, 23.823], [3.749, 9.675, 20.233], [0.251, 4.175, 22.298], [0.32, 1.696, 19.779], [8.908, 2.24, 18.265], [7.188, 1.747, 20.027], [5.504, 8.308, 22.011], [0.133, 6.989, 19.927], [2.001, 5.588, 21.817], [7.326, 9.774, 16.001], [0.322, 8.486, 18.463], [7.249, 2.734, 23.825], [7.251, 9.424, 22.292], [8.998, 3.062, 22.009], [8.927, 5.873, 19.643], [9.001, 8.308, 22.008], [0.25, 9.424, 22.294], [7.246, 0.292, 23.767], [0.1, 4.449, 19.87], [4.842, 6.25, 15.86], [0.242, 9.69, 20.16], [8.997, 1.588, 23.395], [5.5, 3.062, 22.011], [2.041, 0.596, 19.709], [5.503, 5.59, 21.819], [0.317, 4.477, 16.54], [4.923, 7.062, 17.71], [0.46, 2.954, 18.097], [5.426, 4.465, 18.125], [3.753, 0.289, 23.765], [2.003, 3.059, 22.006], [0.252, 2.732, 23.818], [8.97, 0.678, 19.724], [5.499, 0.339, 21.807], [3.752, 7.983, 23.823], [7.253, 4.422, 20.156], [2.002, 8.309, 22.008], [6.862, 6.406, 15.938], [5.503, 6.838, 23.405], [5.186, 9.693, 18.136], [3.811, 3.12, 18.622], [5.499, 1.584, 23.395], [1.94, 7.219, 18.184], [3.805, 4.408, 20.203], [0.243, 0.291, 23.765], [5.541, 0.465, 19.676], [4.741, 4.499, 14.746], [1.89, 5.787, 19.66], [7.278, 9.761, 20.079], [9.236, 9.958, 18.084], [0.137, 1.751, 16.333], [7.248, 5.542, 23.783], [9.0, 6.839, 23.404], [3.748, 2.731, 23.825], [3.752, 4.175, 22.299], [1.999, 0.336, 21.812], [5.541, 1.93, 18.065], [3.751, 5.541, 23.774], [3.732, 6.941, 20.006], [0.172, 2.52, 14.131], [2.048, 9.699, 18.265], [6.832, 3.748, 13.226], [2.791, 5.952, 15.988], [2.167, 3.656, 14.855], [8.912, 0.588, 10.735], [8.699, 9.137, 12.227], [2.219, 1.907, 18.083], [8.836, 5.864, 16.171], [1.787, 7.89, 14.819], [7.148, 6.899, 19.621], [5.578, 7.851, 12.121], [7.133, 8.518, 17.98], [0.335, 8.896, 16.299], [9.204, 7.154, 17.852], [2.171, 4.356, 18.267], [5.795, 0.592, 15.383], [9.534, 10.478, 15.983], [9.879, 6.063, 12.743], [8.427, 4.566, 14.172]]}, "structure_after_r2SCAN": {"cell_angstrom": [10.5, 10.5, 29.0], "elements": "O O Si O O O O Si O O O Si O O O Si O Si Si O O O O O O O Si O Si Si O O O Si O O Si O Si O Si O O O O Si O O Si O Si O O O O Si O O Si O O Si Si O O Si Si O Si Si O O O Hf O Hf O Hf Hf Hf Hf Hf O O O O O Hf O O O O O O O Hf O Hf O Hf O Hf O O Hf O Hf O Hf O O O Hf O O O O Hf O O O O O Hf O Hf Hf O O O Hf O Hf O O O O Hf O Hf O O O O Ca O Po O O O O O Po Ca O O Ca O O O Po Po Ca O", "tags": "01110110011110011111010011011001010100000110011000001100011110110000110111122212122222121112121122212221112212111122212212121121121111112222212111111111111111111111", "positions_angstrom": [[8.967, 6.445, 8.216], [0.271, 8.183, 13.124], [1.275, 5.053, 15.375], [4.09, 7.71, 14.483], [9.405, 0.626, 8.102], [-0.06, 3.937, 12.272], [9.175, 5.02, 10.349], [9.169, 3.607, 6.347], [5.308, 5.463, 5.388], [3.5, 3.471, 12.482], [7.44, 7.668, 10.341], [6.13, 6.877, 11.066], [3.06, 8.996, 12.416], [7.286, 8.563, 7.98], [1.901, 3.538, 7.629], [10.224, 9.579, 12.59], [5.094, 2.225, 10.888], [2.112, 4.256, 9.043], [8.801, 1.402, 9.406], [2.833, 9.58, 9.791], [4.008, 9.13, 7.469], [3.65, 4.746, 9.16], [6.119, 5.39, 7.821], [0.86, 5.498, 8.889], [2.89, 1.008, 11.596], [7.194, 1.775, 9.167], [3.455, 10.267, 8.464], [7.998, 2.986, 11.822], [2.385, 9.996, 11.304], [6.698, 5.622, 6.269], [3.082, 10.198, 5.307], [9.782, 2.582, 9.952], [2.336, 0.606, 7.64], [8.082, 9.547, 10.764], [7.866, 4.524, 5.922], [3.723, 1.87, 14.586], [9.377, 0.523, 6.475], [7.292, 7.122, 5.913], [1.704, 3.716, 6.026], [3.676, 7.601, 5.173], [1.979, 0.696, 6.045], [0.783, 9.978, 11.396], [5.103, 6.685, 9.818], [3.804, 6.419, 7.353], [4.608, 0.813, 8.987], [3.457, 3.354, 14.12], [6.508, 10.167, 10.539], [8.884, 2.026, 6.023], [8.414, 7.812, 8.89], [9.402, 3.874, 7.932], [4.685, 5.792, 8.544], [0.396, 0.261, 5.898], [5.172, 10.037, 13.591], [6.758, 1.998, 14.479], [2.661, 4.949, 5.463], [9.754, 5.168, 8.837], [0.123, 4.007, 5.665], [10.178, 0.327, 13.624], [5.9, 1.096, 9.94], [3.364, 1.808, 19.71], [6.702, 5.584, 11.806], [7.172, 8.71, 6.346], [9.371, 3.568, 11.171], [2.282, 3.109, 10.207], [8.358, 9.813, 5.977], [4.127, 9.036, 5.852], [3.829, 6.07, 5.77], [2.122, 2.226, 5.47], [4.483, 8.635, 13.186], [3.45, 2.463, 11.213], [5.762, 9.239, 5.68], [9.281, 8.896, 9.63], [8.034, 4.832, 17.525], [6.706, 3.276, 18.245], [0.514, 6.025, 14.365], [3.285, 9.522, 21.98], [-0.216, 5.641, 23.46], [1.532, 1.685, 23.084], [3.197, 8.558, 18.335], [6.78, 4.278, 21.99], [4.998, 5.988, 19.36], [1.533, 6.938, 23.088], [8.523, 5.688, 21.509], [6.785, 8.086, 23.515], [8.521, 0.437, 21.497], [-0.217, 8.083, 23.511], [3.291, 9.79, 19.916], [-0.217, 4.275, 21.986], [-0.147, 1.792, 19.487], [8.432, 2.318, 17.955], [6.717, 1.873, 19.694], [5.036, 8.407, 21.7], [-0.281, 7.09, 19.655], [1.532, 5.687, 21.505], [6.975, 9.857, 15.815], [-0.131, 8.58, 18.184], [6.78, 2.833, 23.513], [6.782, 9.524, 21.981], [8.529, 3.161, 21.697], [8.491, 5.984, 19.371], [8.532, 8.408, 21.697], [-0.218, 9.523, 21.982], [6.777, 0.391, 23.455], [-0.381, 4.546, 19.591], [4.605, 6.137, 15.863], [-0.195, 9.795, 19.861], [8.528, 1.687, 23.083], [5.031, 3.161, 21.699], [1.577, 0.7, 19.403], [5.034, 5.69, 21.507], [-0.03, 4.458, 16.189], [4.626, 7.257, 17.548], [-0.016, 3.048, 17.835], [4.944, 4.7, 17.651], [3.284, 0.388, 23.454], [1.534, 3.158, 21.694], [-0.217, 2.831, 23.506], [8.502, 0.782, 19.422], [5.03, 0.438, 21.495], [3.283, 8.082, 23.511], [6.746, 4.525, 19.813], [1.533, 8.408, 21.696], [6.581, 6.455, 15.668], [5.034, 6.937, 23.093], [4.712, 9.879, 17.799], [3.339, 3.235, 18.306], [5.031, 1.684, 23.084], [1.508, 7.328, 17.857], [3.424, 4.512, 19.868], [-0.225, 0.39, 23.453], [5.08, 0.611, 19.374], [4.564, 4.437, 14.65], [1.442, 5.918, 19.379], [6.802, 9.883, 19.76], [8.816, 10.06, 17.805], [-0.29, 1.752, 16.162], [6.78, 5.641, 23.471], [8.532, 6.938, 23.093], [3.28, 2.83, 23.513], [3.283, 4.274, 21.988], [1.53, 0.435, 21.501], [5.082, 2.107, 17.746], [3.283, 5.64, 23.462], [3.262, 7.06, 19.716], [-0.089, 2.593, 14.082], [1.599, 9.816, 17.935], [6.653, 3.769, 13.145], [2.56, 5.895, 15.878], [1.926, 3.727, 14.621], [8.82, 0.499, 10.715], [8.655, 9.088, 12.212], [1.767, 2.028, 17.795], [8.535, 5.977, 15.921], [1.6, 7.955, 14.822], [6.718, 7.004, 19.407], [5.447, 7.868, 12.135], [6.701, 8.612, 17.754], [-0.158, 8.872, 16.03], [8.747, 7.272, 17.629], [1.683, 4.461, 18.03], [5.431, 0.65, 15.294], [9.126, 10.506, 15.712], [9.813, 6.23, 12.564], [8.205, 4.561, 14.153]]}, "run_times": ["melt and quench of 2 cells with the learned potential PET-MAD, 64 runs (164 atoms): 1,978 to 8,835 s each on 4 vCPUs (AMD EPYC, Intel Xeon).", "r²SCAN relaxation, 127 runs (164 atoms): 495 to 2,556 s each on 16 vCPUs (AMD EPYC, Intel Xeon).", "HSE06 single point, 4 runs (164 atoms): 1,406 to 2,789 s each on 16 vCPUs (Intel Xeon)."]}